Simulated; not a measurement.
{"stack_from_the_bottom_up": "RuAl(110) | about 10 Å of melt-quenched Ta2N | RuAl(110)", "subject": "The electrical resistance and the adhesion of a thin melt-quenched film between two conductors, as at the floor of a via in a chip's wiring.", "series": ["Conductors on both sides of about 10 Å of melt-quenched Ta2N (what changes is the conductor)", "Liners between two crystals of RuAl(110) (what changes is the liner, which is one sheet, a film of about 1 nm, or a few such films)"], "method": {"structure": "Plane-wave PAW r²SCAN in our DFT code, at 0 K, with a smooth cutoff centred on 510 eV and no spin–orbit coupling. The slab has 174 atoms and 76 Å², with vacuum beyond it and a dipole correction. Its crystals share one plane lattice, at which each bulk was relaxed along the normal. Each lead's outer planes keep that bulk's spacing, and the upper ones move as one block. The rest was relaxed with 12 k-points in the plane and 0.2 eV of Gaussian smearing, without spin.", "search": "The film's atoms were placed at random and heated to 5000 K between frozen leads, at a chosen density, on the learned potential PET-MAD-XS. It was cooled at once or within up to 7 ps (with every mass set to 40 u), and then briefly warmed to 700 K with the leads and its thickness free. Of 45 such quenches, PET-MAD picked the lowest that kept both leads whole and were nowhere much ordered, or else the least ordered. r²SCAN relaxed 3, which can order one further, and its lowest is given. So they're small samples of a very fast quench, chosen against order, and neither the film's lowest form nor a deposited film.", "resistance": "Landauer transmission at zero bias between two semi-infinite perfect crystals, from plane-wave PAW DFT in our DFT code, in r²SCAN, PBEsol and LAK (the meta-GGA of Lebeda, Aschebrock and Kümmel), all on one structure. The junction's potential comes from a slab of 294 atoms, with about 15 Å or more of each crystal, k-points that span 38 Å or more, a Gaussian smearing of 0.1 eV and no search for lower electronic states. Each crystal's potential comes from a bulk run of its own. The plane waves fade out smoothly around 510 eV in r²SCAN, 480 eV in PBEsol and 570 eV in LAK. The conductance per area, G, is averaged over the electrons' energies at 300 K, with the atoms at rest, and is summed over 74 inequivalent k-points in r²SCAN, on a fixed mesh of 12×12. With G₁ and G₂ the perfect crystals' ballistic conductances, the specific resistance is 1/G − (1/G₁ + 1/G₂)/2, a formula that takes the arriving electrons' directions to be randomised. 1 fΩ m² is 10⁻¹⁵ Ω m².", "adhesion": "The stack is parted at the weakest rigid cut that was found, which may run through the film, along one of its faces or just inside a lead. The rigid work of separation leaves each half's atoms as they were. The potentials ranked 62 partings, and r²SCAN their best 2. The relaxed work is the same cut's, and is lowered by any energy that the quenched film frees by rearranging, so that cut or another may relax to much less. The whole film is also parted rigidly from each lead, which strips off any of its light atoms that have bonded to that lead, and can leave one with no neighbour. Each half keeps the stack's plane lattice, and for the relaxed work was shaken and relaxed by r²SCAN, with no search for reconstructions. The energies are single points with 22 k-points and 0.15 eV of smearing, extrapolated to none, each with a search for lower electronic states, which tries other magnetic orders in r²SCAN only. PBEsol and RPBE use r²SCAN's structures, scaled evenly to their own mean volume of the two leads."}, "checks_and_errors": {"resistance": "This method missed its lab check. On sharp joins of 27 pairs of elemental metals, the main method differed from the resistances measured in cold, mostly sputtered multilayers by a factor of 1.8 on average, with 16 too high, and several off by over threefold. A magnet counted by a quarter of the sum of its two spins' resistances. Without the 4 pairs that mix most in those samples the mean factor was 1.6. Where two pairs' measurements differ by over 75%, it ordered them rightly 83% of the time. Through a layer of h-BN it was many orders of magnitude under the one measurement, whose transferred sheet may not have been in clean contact. We found no usable measurement for a conducting liner, a residue or a compound's join. As a second code, SIESTA with TBtrans repeated 88 of our smaller junctions in PBEsol, on the same structures and by the same formula. Of those, 53 had a liner or residue, and 81 were drawn at random. It gave no result on 2 more. It hadn't finished 2 more. Our DFT code's whole resistance differed from SIESTA's by a median 1.9%, and by at most 17%.", "adhesion": "Works of adhesion missed our lab check, on 12 similar pairs, nearly all with Cu. Clean cells at 0 K differed from the measurements, most of which were made hot, by 99% of their size on average (10 too high).", "our_tests_of_these_stacks": "In 12 stacks without a quenched film, longer leads with refined k-points moved the resistance by under 4%, but by 9% through graphene, and in eight denser k-points moved the work by under 1%. The other samples show how much the arrangement matters. No wider repeat or slower quench was tried.", "limits": "Each sample is one small periodic patch, whose atoms are at rest. Semilocal functionals can make an oxide or a nitride conduct too well."}, "layers_in_r²SCAN": {"lower RuAl": {"crystal": "CsCl type", "surface_cells": 6, "principal_strains_in_the_plane_percent": [0.0, 0.0], "strain_along_the_normal_percent": 0.0}, "Ta2N": {"atoms": {"Ta": 36, "N": 18}, "atoms_per_nm2": 71.5, "range_of_their_heights_A": 8.95}, "upper RuAl": {"crystal": "CsCl type", "surface_cells": 6, "principal_strains_in_the_plane_percent": [0.0, 0.0], "strain_along_the_normal_percent": 0.0, "least_angle_between_its_closest_rows_and_those_of_the_crystal_below_deg": 0}}, "resistance": {"by_method": {"r²SCAN": {"specific_resistance_fOhm_m2": 4.48, "conductance_per_fOhm_m2": 0.1916, "perfect_crystal's_ballistic_conductance_per_fOhm_m2": 1.36, "percent_of_channels_reflected": 85.9, "change_in_the_resistance_on_every_other_k_point_percent": -0.8}, "PBEsol": {"specific_resistance_fOhm_m2": 4.14, "conductance_per_fOhm_m2": 0.2052, "perfect_crystal's_ballistic_conductance_per_fOhm_m2": 1.36, "percent_of_channels_reflected": 85.0, "change_in_the_resistance_on_every_other_k_point_percent": -1.4}, "LAK": {"specific_resistance_fOhm_m2": 4.82, "conductance_per_fOhm_m2": 0.1798, "perfect_crystal's_ballistic_conductance_per_fOhm_m2": 1.36, "percent_of_channels_reflected": 86.7, "change_in_the_resistance_on_every_other_k_point_percent": 0.1}}, "range_across_methods_as_percent_of_their_mean": 15.2, "what_it_adds_to_a_via_of_10_by_10_nm_in_r²SCAN_ohm": 44.8}, "adhesion": {"the weakest cut": {"rigid_work_of_separation_J_m2": {"r²SCAN": 4.26, "PBEsol": 4.39, "RPBE": 3.56}, "relaxed_work_of_separation_J_m2": {"r²SCAN": 4.08, "PBEsol": 4.23, "RPBE": 3.41}, "where": "The cut leaves the film whole, and tears 6 Al + 6 Ru from the lower lead.", "work_functions_of_the_relaxed_faces_in_r²SCAN_eV": {"lower half": 4.77, "upper half": 4.32}}, "lower RuAl | Ta2N": {"rigid_work_of_parting_the_whole_film_from_that_lead_J_m2": {"r²SCAN": 5.41, "PBEsol": 5.57, "RPBE": 4.7}}, "Ta2N | upper RuAl": {"rigid_work_of_parting_the_whole_film_from_that_lead_J_m2": {"r²SCAN": 4.97, "PBEsol": 5.2, "RPBE": 4.25}}}, "other_samples": [{"r²SCAN_energy_over_the_given_form_J_m2": 0.89, "r²SCAN_specific_resistance_fOhm_m2": 3.94, "r²SCAN_rigid_work_of_separation_J_m2": 4.23, "r²SCAN_relaxed_work_of_separation_J_m2": 4.13, "notes": ["At least part of the film has crystallised.", "The cut leaves the film whole, and tears 6 Al + 6 Ru from the lower lead.", "As the halves relaxed, none of the film's 54 atoms moved by over 0.5 Å, and the furthest went 0.2 Å."]}, {"r²SCAN_energy_over_the_given_form_J_m2": 1.269, "r²SCAN_specific_resistance_fOhm_m2": 4.07, "r²SCAN_rigid_work_of_separation_J_m2": 4.39, "r²SCAN_relaxed_work_of_separation_J_m2": 4.18, "notes": ["The film is partly ordered.", "The cut leaves the film whole, and tears 6 Al + 6 Ru from the upper lead.", "As the halves relaxed, none of the film's 54 atoms moved by over 0.5 Å, and the furthest went 0.3 Å."]}], "with_copper_for_comparison": {"Cu(111) | about 10 Å of melt-quenched Ta2N | Cu(111)": {"specific_resistance_fOhm_m2": {"r²SCAN": 2.77, "PBEsol": 2.63, "LAK": 2.91}, "rigid_work_of_separation_J_m2": {"r²SCAN": 2.93, "PBEsol": 3.08, "RPBE": 2.07}, "notes": ["The cut leaves the film whole, and tears 14 Cu from the lower lead (whose planes have 14)."]}}, "bonds_and_charges_in_r²SCAN": {"Ta2N": {"its_atoms": {"Ta": {"atoms": 36, "mean_bader_charge_e": 1.0, "mean_hirshfeld_moment_muB": 0.0}, "N": {"atoms": 18, "mean_bader_charge_e": -1.77, "mean_hirshfeld_moment_muB": 0.0}}, "their_neighbours": {"N-N": {"shortest_A": 2.45}, "N-Al": {"shortest_A": 1.97, "within_2.3_A": {"for_each_atom": 0.1, "mean_A": 1.97}}, "N-Ru": {"shortest_A": 2.1, "within_2.59_A": {"for_each_atom": 0.2, "mean_A": 2.19}}, "N-Ta": {"shortest_A": 2.0, "within_2.59_A": {"for_each_atom": 5.2, "mean_A": 2.15}}, "Ta-N": {"shortest_A": 2.0, "within_2.59_A": {"for_each_atom": 2.6, "mean_A": 2.15}}, "Ta-Al": {"shortest_A": 2.75, "within_3.19_A": {"for_each_atom": 0.7, "mean_A": 2.92}}, "Ta-Ru": {"shortest_A": 2.39, "within_3.48_A": {"for_each_atom": 0.9, "mean_A": 2.85}}, "Ta-Ta": {"shortest_A": 2.67, "within_3.48_A": {"for_each_atom": 9.6, "mean_A": 3.07}}}, "the_leads'_atoms_that_it_touches_beyond_that_range": {"Al": {"atoms": 12, "mean_bader_charge_e": 1.88, "mean_hirshfeld_moment_muB": 0.0}, "Ru": {"atoms": 12, "mean_bader_charge_e": -1.88, "mean_hirshfeld_moment_muB": 0.0}}}, "the leads' deeper relaxed planes": {"lower RuAl": {"Al": {"atoms": 12, "mean_bader_charge_e": 2.1, "mean_hirshfeld_moment_muB": 0.0}, "Ru": {"atoms": 12, "mean_bader_charge_e": -2.25, "mean_hirshfeld_moment_muB": -0.01}}, "upper RuAl": {"Ru": {"atoms": 12, "mean_bader_charge_e": -2.27, "mean_hirshfeld_moment_muB": 0.0}, "Al": {"atoms": 12, "mean_bader_charge_e": 2.1, "mean_hirshfeld_moment_muB": 0.0}}}, "net_bader_charge_e_per_nm2": {"lower RuAl": -3.7, "Ta2N": 5.4, "upper RuAl": -1.7}}, "notes": ["At least part of the film has crystallised: in its most ordered slice of 16 heavy atoms, the strongest Bragg peak off the normal has 0.94 of a lattice's amplitude, against 0.70 for random places.", "Of its 18 N atoms, the lower lead bonds to none and the upper to 2.", "As the halves relaxed, 1 of the film's 54 atoms moved by over 0.5 Å, and the furthest went 0.5 Å.", "r²SCAN found moments of up to 0.3 μB in the stack, 0.3 μB in the lower half, 0.3 μB in the upper half, 0.4 μB in the rigid lower half and 0.3 μB in the rigid upper half, counting the slab's far faces. The other methods' single points lost them, so those moments may be an artefact of r²SCAN."], "structure": {"about": "The relaxed slab. Its first 24 atoms and its next 24 are perfect crystal, which the lower and the upper lead continue.", "cell_A": [[8.9491, 0.0, 0.0], [2.983, 8.4373, 0.0], [0.0, 0.0, 43.0]], "atoms_A": [["Al", 4.475, 2.109, 8.609], ["Al", 4.475, 6.328, 8.609], ["Al", 1.492, 2.109, 8.609], ["Al", 10.441, 6.328, 8.609], ["Al", 7.458, 2.109, 8.609], ["Al", 7.458, 6.328, 8.609], ["Ru", 2.983, 0.0, 8.609], ["Ru", 2.983, 4.219, 8.609], ["Ru", 0.0, 0.0, 8.609], ["Ru", 8.949, 4.219, 8.609], ["Ru", 5.966, 0.0, 8.609], ["Ru", 5.966, 4.219, 8.609], ["Al", 4.475, 0.0, 6.5], ["Al", 4.475, 4.219, 6.5], ["Al", 1.492, 0.0, 6.5], ["Al", 1.492, 4.219, 6.5], ["Al", 7.458, 0.0, 6.5], ["Al", 7.458, 4.219, 6.5], ["Ru", 5.966, 6.328, 6.5], ["Ru", 2.983, 2.109, 6.5], ["Ru", 2.983, 6.328, 6.5], ["Ru", 8.949, 2.109, 6.5], ["Ru", 8.949, 6.328, 6.5], ["Ru", 5.966, 2.109, 6.5], ["Ru", 2.23, 0.769, 33.503], ["Ru", 5.213, 4.987, 33.503], ["Ru", 5.213, 0.769, 33.503], ["Ru", 8.196, 4.987, 33.503], ["Ru", 8.196, 0.769, 33.503], ["Ru", 2.23, 4.987, 33.503], ["Al", 3.721, 7.097, 33.503], ["Al", 3.721, 2.878, 33.503], ["Al", 6.704, 7.097, 33.503], ["Al", 6.705, 2.878, 33.503], ["Al", 9.688, 7.097, 33.503], ["Al", 9.688, 2.878, 33.503], ["Ru", 5.213, 7.097, 35.612], ["Ru", 5.213, 2.878, 35.612], ["Ru", 8.196, 7.097, 35.612], ["Ru", 8.196, 2.878, 35.612], ["Ru", 11.179, 7.097, 35.612], ["Ru", 2.23, 2.878, 35.612], ["Al", 3.721, 4.987, 35.612], ["Al", 3.721, 0.769, 35.612], ["Al", 6.704, 4.987, 35.612], ["Al", 6.705, 0.769, 35.612], ["Al", 9.688, 4.987, 35.612], ["Al", 0.738, 0.769, 35.612], ["Al", 4.436, 8.371, 14.755], ["Al", 1.56, 4.299, 14.806], ["Al", 10.378, 8.409, 14.83], ["Al", 7.422, 4.242, 14.837], ["Al", 7.494, 8.383, 14.825], ["Al", 4.502, 4.273, 14.871], ["Ru", 2.977, 6.369, 15.272], ["Ru", 9.0, 2.054, 14.97], ["Ru", 8.985, 6.291, 15.183], ["Ru", 5.915, 2.086, 15.317], ["Ru", 5.946, 6.357, 15.158], ["Ru", 2.959, 2.176, 14.827], ["Al", 4.466, 6.341, 12.864], ["Al", 1.475, 2.105, 12.734], ["Al", 10.445, 6.315, 12.863], ["Al", 7.417, 2.114, 12.866], ["Al", 7.462, 6.319, 12.875], ["Al", 4.53, 2.1, 12.826], ["Ru", 3.009, 4.252, 12.793], ["Ru", 11.901, 8.416, 12.788], ["Ru", 8.939, 4.225, 12.83], ["Ru", 8.951, 8.407, 12.814], ["Ru", 5.956, 4.243, 12.834], ["Ru", 5.982, 8.419, 12.799], ["Al", 4.485, 4.223, 10.689], ["Al", 1.497, 0.007, 10.697], ["Al", 1.483, 4.216, 10.704], ["Al", 7.448, -0.008, 10.684], ["Al", 7.458, 4.22, 10.707], ["Al", 4.474, 0.002, 10.692], ["Ru", 2.997, 2.121, 10.71], ["Ru", 2.985, 6.329, 10.714], ["Ru", 8.928, 2.102, 10.709], ["Ru", 8.945, 6.322, 10.721], ["Ru", 5.974, 2.109, 10.724], ["Ru", 5.967, 6.33, 10.721], ["Ru", 11.057, 7.127, 26.888], ["Ru", 2.372, 2.865, 26.982], ["Ru", 5.054, 7.164, 27.05], ["Ru", 5.389, 2.899, 27.187], ["Ru", 8.022, 7.023, 26.986], ["Ru", 8.26, 2.927, 26.956], ["Al", 9.75, 4.976, 27.207], ["Al", 0.696, 0.838, 27.188], ["Al", 3.775, 4.89, 27.305], ["Al", 3.742, 0.773, 27.314], ["Al", 6.669, 4.99, 27.39], ["Al", 6.626, 0.719, 27.356], ["Ru", 2.231, 5.0, 29.249], ["Ru", 2.209, 0.775, 29.255], ["Ru", 5.187, 5.006, 29.347], ["Ru", 5.195, 0.745, 29.324], ["Ru", 8.221, 4.983, 29.288], ["Ru", 8.197, 0.746, 29.259], ["Al", 9.711, 2.875, 29.256], ["Al", 3.697, 7.099, 29.306], ["Al", 3.736, 2.86, 29.317], ["Al", 6.667, 7.095, 29.28], ["Al", 6.753, 2.871, 29.364], ["Al", 9.661, 7.084, 29.232], ["Ru", 2.226, 2.883, 31.393], ["Ru", 5.212, 7.097, 31.413], ["Ru", 5.213, 2.877, 31.411], ["Ru", 8.195, 7.099, 31.397], ["Ru", 8.217, 2.868, 31.405], ["Ru", 11.165, 7.095, 31.393], ["Al", 0.741, 0.767, 31.399], ["Al", 3.701, 4.988, 31.422], ["Al", 3.699, 0.773, 31.409], ["Al", 6.72, 4.982, 31.412], ["Al", 6.714, 0.771, 31.407], ["Al", 9.692, 4.987, 31.403], ["Ta", 8.836, 0.576, 17.176], ["Ta", 3.504, 7.71, 19.892], ["Ta", 1.448, 2.112, 19.224], ["N", 10.443, 4.268, 18.485], ["Ta", 3.116, 2.845, 22.368], ["N", 4.381, 4.116, 23.763], ["Ta", 6.183, 3.712, 17.414], ["Ta", 4.52, 6.384, 17.493], ["N", 3.662, 6.176, 25.822], ["N", 7.401, 6.559, 24.748], ["N", 5.444, 0.695, 24.5], ["Ta", 6.411, 8.338, 19.296], ["N", 10.307, 8.233, 18.425], ["Ta", 4.506, 2.521, 25.004], ["Ta", 9.2, 7.374, 20.07], ["Ta", 7.296, 1.633, 24.798], ["N", 4.422, 4.507, 18.613], ["Ta", 6.424, 8.414, 24.657], ["Ta", 6.296, 3.569, 22.724], ["Ta", 7.427, 1.638, 19.644], ["Ta", 4.668, 2.57, 19.749], ["N", 8.953, 2.684, 20.635], ["N", 6.553, 3.488, 19.423], ["N", 1.569, 0.047, 18.277], ["Ta", 7.433, 6.285, 22.565], ["N", 7.467, 4.635, 21.38], ["Ta", 2.465, 4.972, 24.548], ["N", 3.743, 1.261, 21.111], ["Ta", 3.051, 3.734, 17.215], ["Ta", 10.39, 6.275, 17.588], ["N", 7.893, 0.123, 20.984], ["Ta", 5.953, 5.434, 20.027], ["Ta", 7.462, 6.337, 17.231], ["N", 2.364, 4.907, 22.255], ["Ta", 11.027, 7.021, 22.337], ["Ta", 8.572, 4.431, 19.51], ["Ta", 4.384, 5.628, 22.305], ["Ta", 2.919, 0.907, 16.873], ["Ta", 5.632, 0.597, 17.463], ["N", 1.79, 0.887, 23.547], ["Ta", 8.186, 4.543, 24.903], ["Ta", 5.539, 5.574, 24.863], ["Ta", 9.062, 1.387, 22.242], ["Ta", 5.401, 0.913, 22.364], ["Ta", 9.406, 4.193, 22.194], ["N", 8.361, 2.917, 23.551], ["Ta", 1.23, 2.435, 24.824], ["Ta", 5.482, 8.206, 21.919], ["Ta", 3.477, 7.854, 24.588], ["Ta", 2.752, 4.953, 20.015], ["N", 9.075, 7.449, 22.543], ["Ta", 9.383, 7.276, 24.767], ["N", 7.176, 7.11, 20.683], ["Ta", 9.03, 3.483, 16.989]]}, "run_times": ["r²SCAN relaxation of a bulk crystal, in our DFT code (2 atoms): 8 s on 16 vCPUs (AMD EPYC).", "r²SCAN relaxation of the bulk crystals on their common plane lattice, in our DFT code (2 atoms): 16 s on 16 vCPUs (AMD EPYC).", "melting and quenching of the film with the learned potentials PET-MAD-XS and PET-MAD (174 atoms): 1,138 s on 16 vCPUs (Intel Xeon).", "r²SCAN relaxation of the stack, in our DFT code, 3 runs (174 atoms): 722 to 2,856 s each on 32 vCPUs (AMD EPYC, Intel Xeon).", "r²SCAN single point, in our DFT code, in which at least one calculation stopped for want of memory, 3 runs: 942 to 1,323 s each on 32 vCPUs (Intel Xeon).", "r²SCAN single point, in our DFT code, 14 runs (114 to 174 atoms): 157 to 346 s each on one H100.", "search for the weakest rigid cut with the learned potentials PET-MAD-XS and PET-MAD, 3 runs (174 atoms): 139 to 167 s each on 16 vCPUs (AMD EPYC).", "r²SCAN single point, in our DFT code, 12 runs (36 to 60 atoms): 870 to 4,642 s each on 16 vCPUs (AMD EPYC, Intel Xeon, Intel Xeon Platinum 8488C).", "r²SCAN relaxation of one of the parted halves, in our DFT code, 3 runs (48 atoms): 83 to 239 s each on 16 vCPUs (AMD EPYC, Intel Xeon).", "PBEsol relaxation of a bulk crystal, in our DFT code (2 atoms): 12 s on 16 vCPUs (AMD EPYC).", "PBEsol single point, in our DFT code, 4 runs (48 to 60 atoms): 524 to 849 s each on 16 vCPUs (Intel Xeon).", "RPBE relaxation of a bulk crystal, in our DFT code (2 atoms): 10 s on 16 vCPUs (AMD EPYC).", "RPBE single point, in our DFT code, 4 runs (48 to 60 atoms): 360 to 951 s each on 16 vCPUs (AMD EPYC, Intel Xeon, Intel Xeon Platinum 8259CL).", "r²SCAN relaxation of one of the parted halves, in our DFT code, 3 runs (126 atoms): 25 to 37 s each on one H100.", "PBEsol single point, in our DFT code, in which at least one calculation stopped for want of memory: 526 s on 32 vCPUs (AMD EPYC).", "PBEsol single point, in our DFT code, 5 runs (114 to 174 atoms): 33 to 41 s each on one H100.", "RPBE single point, in our DFT code (126 atoms): 1,072 s on 32 vCPUs (AMD EPYC).", "RPBE single point, in our DFT code, 4 runs (114 to 174 atoms): 34 to 58 s each on one H100.", "r²SCAN transmission in our DFT code, 3 runs (294 atoms): 184 to 212 s each on one H100.", "PBEsol transmission in our DFT code (294 atoms): 152 s on one H100.", "LAK transmission in our DFT code (294 atoms): 181 s on one H100.", "r²SCAN single point, in our DFT code (126 atoms): 5,185 s on 32 vCPUs (Intel Xeon)."]}